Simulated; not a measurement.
{"formula": "Ta4Nb4Rh", "space_group": "I4/mmm", "property": "optical response and colour of a metal", "method": {"name": "r²SCAN", "program": "dft", "known_error": "In our tests on 21 metals, its reflectance near 633 nm missed the measured one by 4 percentage points in the median, but by 19 to 28 in copper, TiN and AuAl₂, and in an earlier test by 38 in VN."}, "notes": ["The spectrum is that of independent particles, without local fields or spin–orbit coupling. The free electrons' damping isn't calculated, but taken as 0.1 eV. The transitions between bands are smeared by 0.1 eV, and their lifetimes, which would smooth peaks and dips, are left out.", "A reflectance is a flat surface's at normal incidence, and the colour is that of its mirror reflection in daylight. They and ε are means over polarisations. The film is free-standing and has that mean ε, and the sunlight is AM1.5G. The sphere is far smaller than the wavelength, and a value for a range is a mean over photon energy.", "The lowest plasmon is taken as the first energy at which ε₁ rises through zero with an ε₂ under 2, or under 5 if that zero is sharp. The strongest peak of energy loss can lie far higher. Over 8 eV ε₁ often grazes zero, so the plasmon can be many eV wide, and another zero could have counted. Its energy hasn't been tested against measurement."], "values": {"unscreened_plasma_energy_of_free_electrons_eV": 5.45, "least_unscreened_plasma_energy_over_polarisations_eV": 4.75, "polarisation_of_plasmon_and_onset": "along c", "lowest_plasmon_eV": 13.47, "interband_onset_eV": null, "reflectance_percent": {"450 nm": 56, "550 nm": 61, "633 nm": 66, "650 nm": 67}, "permittivity_at_633_nm": {"ε1": -10, "ε2": 26}, "interband_ε2": {"0.5 eV": 126, "0.75 eV": 57, "1 eV": 45, "1.25 eV": 41, "1.5 eV": 38, "2 eV": 25, "3 eV": 17, "5 eV": 16}, "plasmonic_quality_−ε1/ε2_at_633_nm": 0.4, "colour_CIELAB": {"L*": 83, "a*": 1, "b*": 5, "C*": 5}, "sunlight_absorbed_by_an_opaque_piece_percent": 32, "daylight_through_a_10_nm_film_percent": 18, "width_of_hyperbolic_range_eV": 0.0, "absorption_of_a_small_sphere_in_water_um2_per_um3": {"400 to 700 nm": 13, "700 to 1350 nm": 3.4}, "mean_interband_ε2_from_800_to_2500_nm": 54}, "structure": {"cell": {"a": 9.745, "c": 3.298}, "sites": [["Ta", "8h", 0.336, 0.336, 0], ["Nb", "8i", 0.3312, 0, 0], ["Rh", "2a", 0, 0, 0]], "relaxed_in": "r²SCAN", "starting_structure": "a calculated one from the Alexandria database"}, "ground_state": {"method": "r²SCAN", "program": "dft", "energy_above_hull_meV_per_atom": 0, "magnetic_order": "none"}, "notes_on_the_results": {"notes": ["The free electrons' plasma energy is 5.45 eV (4.7 across c and 6.6 along c). The plasmon is given for light polarised along c, where the crystal conducts best. That polarisation's ε₁ first rises through zero at 4.54 eV, but with an ε₂ of 13 that is too damped to count as a plasmon. The lowest zero that is sharp, or has little loss, is the plasmon at 13.47 eV.", "For light polarised along c, the ε₂ of the transitions between bands is already over 1 at 0.3 eV, the lowest energy that is looked at, so no onset is given. A clear window, in which it stays under 1 just above the plasmon, is looked for only where the plasmon lies under 5 eV.", "At 633 nm, depending on the polarisation, it reflects 64% across c and 69% along c, a contrast of 5 points.", "The absorption of a small sphere of it in water has no strong, clear peak between 0.5 and 5 eV, but rises to 33 μm² per μm³ by 5 eV. The sphere's plasmon needs ε₁ near −3.5 and a small ε₂.", "From 4.64 eV to 4.72 eV, ε₁ is negative for one polarisation and positive for another, and that is the widest of several such stretches. But to count as hyperbolic it has to be larger in size than ε₂ in both, and no such range is 0.05 eV wide. Within that stretch it comes nearest at 4.69 eV, where ε is 0.26 + 16i across c and −0.24 + 14i along c."]}, "run_times": {"this_property": ["r²SCAN single point with independent-particle optics (9 atoms, 375 k-points, 155 bands, k·p interpolation between the k-points): 1.8 min on 4 vCPUs (AMD EPYC)."]}}